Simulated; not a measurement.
{"formula": "Nb2Ru3Sn", "space_group": "Cmmm", "property": "Mössbauer parameters", "of": {"nucleus": "99Ru"}, "method": {"name": "r²SCAN", "program": "dft", "known_error": "In our tests its isomer shifts missed 11 measured ones by 0.06 mm/s on average, of a range of 1.9."}, "notes": ["The parameters are for atoms at rest. Velocities are for the γ ray of 89.4 keV. The coupling is eQVzz, for the excited level's tabulated quadrupole moment Q of +231 mb (Stone, IAEA, INDC(NDS)-0833, 2021). A site's number counts its element's sites in the structure's order.", "The isomer shift is against Ru metal, from the density at the nucleus by a straight line that is fitted to the measured shifts of 11 sites. Four of those are complex ions, which we calculated in salts of our own choice. We haven't compared this nucleus's calculated couplings with measured ones.", "Spin–orbit coupling is left out, which can move the gradients at and beside Sn. In our tests it moved some heavy elements' by next to nothing, and Bi's in Bi₂Se₃ by over half."], "values": {"sites": {"Ru1": {"isomer_shift_mm_per_s": -0.43, "quadrupole_coupling_mm_per_s": 0.27, "Vzz_1e21_V_per_m2": 3.53, "asymmetry": 0.51, "Vzz_axis": "along c"}, "Ru2": {"isomer_shift_mm_per_s": -0.18, "quadrupole_coupling_mm_per_s": 0.24, "Vzz_1e21_V_per_m2": 3.09, "asymmetry": 0.14, "Vzz_axis": "along c"}}, "mean_isomer_shift_mm_per_s": -0.26}, "structure": {"cell": {"a": 4.359, "b": 13.069, "c": 3.369}, "sites": [["Nb", "4i", 0, 0.3321, 0], ["Ru", "2c", 0.5, 0, 0.5], ["Ru", "4j", 0, 0.1696, 0.5], ["Sn", "2a", 0, 0, 0]], "relaxed_in": "r²SCAN", "starting_structure": "a calculated one from the Alexandria database"}, "ground_state": {"method": "r²SCAN", "program": "dft", "energy_above_hull_meV_per_atom": 116, "magnetic_order": "none"}, "notes_on_the_results": {"notes": ["By Löwdin's projections, Ru1's d orbitals hold 7.50 electrons, and dxy + dx²−y² − (dxz + dyz)/2 − dz² is −0.05, with z along the axis of Vzz; Ru2's d orbitals hold 7.37 electrons, and dxy + dx²−y² − (dxz + dyz)/2 − dz² is −0.07, with z along the axis of Vzz. These counts move charge from anions to cations, so they compare only between sites with like neighbours, and to about 0.03 electron. A positive imbalance makes Vzz more positive, but uneven p orbitals, which aren't counted, often outweigh it."]}, "run_times": {"this_property": ["r²SCAN single point with electric field gradients (6 atoms, 4,200 k-points): 17 s on 16 vCPUs (AMD EPYC).", "r²SCAN single point with electric field gradients (6 atoms, 1,920 k-points): 32 s on 4 vCPUs (AMD EPYC).", "r²SCAN single point (6 atoms, 972 k-points): 21 s on 4 vCPUs (AMD EPYC).", "Together these used 8.1 vCPU-minutes."]}}